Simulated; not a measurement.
{"formula": "Sr11InSb9", "space_group": "Iba2", "property": "band gap under pressure", "method": {"name": "r²SCAN+rVV10, from cells of slightly less and more volume with the shape and atoms relaxed, at 0 K", "program": "dft", "known_error": "In our tests of r²SCAN on nine mostly stiff crystals without moments, the gap's dE/d ln V was on average 1.0 eV from the measured one and its dE/dP 7 meV per GPa, though a soft crystal's error per GPa can be many times that."}, "notes": ["The slopes leave out spin–orbit coupling, which can change them.", "The remaining notes are on the crystal's structure and ground state.", "Without spin–orbit coupling, a narrow gap in r²SCAN+rVV10 of a compound of Sb, Te, Hg or Tl can be too wide as well as too narrow."], "caution": "Some of these results are doubtful; see the notes after them.", "values": {"gap_slope_with_pressure_meV_per_GPa": -26.9, "gap_slope_with_log_volume_eV": 0.94, "least_direct_gap_slope_with_log_volume_eV": null, "hydrostatic_bulk_modulus_GPa": 35.1}, "structure": {"cell": {"a": 12.423, "b": 13.13, "c": 17.573}, "sites": [["Sr", "4a", 0, 0, 0], ["Sr", "8c", 0.0734, 0.2777, 0.0219], ["Sr", "8c", 0.0902, 0.2727, 0.3381], ["Sr", "8c", 0.1589, 0.1739, 0.6797], ["Sr", "8c", 0.1835, 0.4464, 0.5514], ["Sr", "8c", 0.1855, 0.442, 0.8098], ["In", "4a", 0, 0, 0.2862], ["Sb", "4b", 0, 0.5, 0.4286], ["Sb", "8c", 0.0339, 0.396, 0.1828], ["Sb", "8c", 0.1291, 0.1164, 0.1767], ["Sb", "8c", 0.1464, 0.1385, 0.8684], ["Sb", "8c", 0.1766, 0.1782, 0.4974]], "relaxed_in": "r²SCAN+rVV10", "starting_structure": "a measured one from the Crystallography Open Database"}, "ground_state": {"method": "r²SCAN+rVV10", "program": "dft", "energy_above_hull_meV_per_atom": 0, "band_gap_eV": 1.17, "band_gap_with_spin_orbit_eV": 1.07, "magnetic_order": "none"}, "notes_on_the_results": {"notes": ["With 2% less and more volume (steps of 0.02 in ln V), and the shape and atoms relaxed, the pressure changes by +0.74 and −0.67 GPa, which is a bulk modulus of 35.1 GPa. Each 1% of volume changes a by 0.30%, b by 0.41% and c by 0.29%.", "The r²SCAN+rVV10 gap changes by −18 meV when squeezed and by +19 meV when stretched, so dE/d ln V is 0.94 eV and dE/dP is −26.9 meV per GPa.", "The least direct gap changes by −18 meV when squeezed and by +2 meV when stretched. Those make no single slope. The squeezed side alone gives a dE/d ln V of 0.88 eV and the stretched side 0.08, and neither counts as a result.", "A slope of under 1 eV in the volume is within the method's error, so even its sign is unsure."]}, "run_times": {"this_property": ["r²SCAN+rVV10 relaxation in a fixed cell, 6 runs (42 atoms, 3×3×3 k-mesh): from 65 s (3 steps) to 2.4 min (5 steps) on 16 vCPUs, summing to 10 min.", "r²SCAN+rVV10 single point with band energies, 3 runs (42 atoms, 2×2×2 k-mesh, bands at 13 k-points): 35 to 37 s each on 16 vCPUs (Intel Xeon), summing to 1.8 min.", "Together these used 3.2 vCPU-hours."]}}